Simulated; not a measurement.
{"formula": "CrAl3", "space_group": "I4/mmm", "property": "band gap", "method": {"name": "HSE06, without phonons or spin–orbit coupling", "program": "dft", "known_error": "In our tests HSE06 closed several narrow gaps, of up to 0.3 eV, and an optical one of 0.75 eV. A zero can also be false where the real crystal has a lower symmetry."}, "notes": ["The remaining notes are on the crystal's structure and ground state.", "r²SCAN puts the magnetic metals Cr, Fe and Co too low in energy beside many of their compounds, so one that has been made can seem unstable, most of all where that element is among its competing phases.", "r²SCAN can give a metal moments that are too large, or that the real one lacks, and can choose the wrong order."], "caution": "The crystal's structure or ground state is in some doubt; see the notes after the results.", "structure": {"cell": {"a": 3.841, "c": 16.013}, "sites": [["Cr", "4e", 0, 0, 0.1237], ["Al", "4c", 0, 0.5, 0], ["Al", "4d", 0, 0.5, 0.25], ["Al", "4e", 0, 0, 0.3762]], "relaxed_in": "r²SCAN", "starting_structure": "a calculated one from the Alexandria database"}, "values": {"band_gap_eV": 0.0}, "ground_state": {"method": "r²SCAN", "program": "dft", "energy_above_hull_meV_per_atom": 20, "band_gap_eV": 0.0, "magnetic_order": "antiferromagnetic"}, "notes_on_the_results": {"notes": ["The remaining notes are on the crystal's structure and ground state.", "The crystal lies 20 meV per atom above another structure of this formula, one from the Materials Project in space group I4/mmm too but with its atoms arranged differently."]}, "run_times": {"this_property": ["HSE06 single point with band energies (16 atoms, 98 k-points, bands at 9 k-points, spin-polarised): 65 s on 16 vCPUs (Intel Xeon).", "HSE06 single point (16 atoms, 98 k-points, spin-polarised): 21 s on 16 vCPUs (Intel Xeon).", "Together these used 23 vCPU-minutes."]}}